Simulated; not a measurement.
{"series": "IrF6*, on the clean faces of conductors", "what_changes": "the face", "about": "These values are gathered from the members' own records, and the series may have further members that aren't given here. A pair of members is compared in the methods that have both. The methods disagree on it if two put it in opposite orders, each by more than any stated margin, and it's otherwise too close to tell if one is within that margin. Signs are counted likewise. A percentage is null where the mean size is within the margin. Agreement between methods doesn't show that they're right.", "quantities": [{"quantity": "the energy of IrF6(g) → IrF6*, in eV", "methods_and_checks": ["Plane-wave PAW DFT. rev-vdW-DF2 made the structures and vibrations, from starts that learned potentials proposed, and r²SCAN+rVV10, optB88-vdW and RPBE are single points on those structures. optB88-vdW is close kin to rev-vdW-DF2, so their agreement shows little, and RPBE has no dispersion, so it binds large fragments too weakly. A star marks what is adsorbed. Each fragment is alone in its cell on a clean face, where a film that grows is crowded and rough. Energies are electronic, with no zero-point energy unless they say so. Against 9 binding energies of H, O and small molecules on Ru, Rh and Ir, derived from measurements, the mean absolute error was 0.33 eV (29% of the mean size) in rev-vdW-DF2, 0.49 (43%) in r²SCAN+rVV10, 0.33 (29%) in optB88-vdW and 0.29 (25%) in RPBE. In rev-vdW-DF2, all of them were too strong. RPBE's error is mostly that of NH₃ and two alkanes, which it binds too weakly or not at all. In rev-vdW-DF2, 7 differences between them of over 0.2 eV (0.61 on average) were 25% off, and 100% had the right sign. So rev-vdW-DF2 missed our pass mark (0.2 eV and 25%, with differences under 50% off and 85% right in sign). Trends between faces are barely tested. No measured case had a halogen, a precursor or a large ligand, or was on Mo or a compound. In all 26 whole reactions that were checked against tabulated enthalpies (of metal halides, carbonyls and RuO₄), all four methods put the way from the gaseous precursor to the film too far uphill, by a mean 1.6 to 1.9 eV a molecule (47% to 57% of the mean size). Their spread doesn't show this error, and how it's shared among the steps is unknown."], "members": [{"member": "Ir(100)", "rev-vdW-DF2": -2.39, "r²SCAN+rVV10": -2.87, "optB88-vdW": -2.58, "RPBE": -1.04}, {"member": "Ir(111)", "rev-vdW-DF2": -2.34, "r²SCAN+rVV10": -2.91, "optB88-vdW": -2.52, "RPBE": -1.21}, {"member": "Ir(211)", "note": "In DFT 1 of its 5 starts didn't stay whole, and the lowest of those became IrF5* + F*, so this minimum may be a high and short-lived one, whose energy is no guide to how strongly the face binds it.", "rev-vdW-DF2": -2.92, "r²SCAN+rVV10": -3.47, "optB88-vdW": -3.07, "RPBE": -1.76}, {"member": "IrAl(110)", "note": "It moves an atom of the slab by 1.48 Å, so it doesn't simply lie on the face as that was cut. In DFT 1 of its 2 starts didn't stay whole, and the lowest of those became IrF5* + F*, so this minimum may be a high and short-lived one, whose energy is no guide to how strongly the face binds it.", "rev-vdW-DF2": -4.2, "r²SCAN+rVV10": -4.55, "optB88-vdW": -4.7, "RPBE": -2.59}, {"member": "IrSi(011)", "rev-vdW-DF2": -4.36, "r²SCAN+rVV10": -4.87, "optB88-vdW": -4.59, "RPBE": -3.42}], "agreement": {"margin": 0.05, "all methods but RPBE": {"on_each_member's_sign": {"agree": 5, "disagree": 0}, "on_each_pair's_order": {"agree": 8, "disagree": 1, "too_close_to_tell": 1}}, "all methods": {"on_each_member's_sign": {"agree": 5, "disagree": 0}, "on_each_pair's_order": {"agree": 8, "disagree": 2}}, "r²SCAN+rVV10 against rev-vdW-DF2": {"on_each_member's_sign": {"agree": 5, "disagree": 0}, "on_each_pair's_order": {"agree": 9, "disagree": 0, "too_close_to_tell": 1}, "mean_difference": -0.492, "mean_absolute_difference_as_percent_of_the_mean_size": 15.2, "mean_absolute_difference_in_changes_between_members_as_percent_of_their_mean_size": 8.7}, "optB88-vdW against rev-vdW-DF2": {"on_each_member's_sign": {"agree": 5, "disagree": 0}, "on_each_pair's_order": {"agree": 8, "disagree": 1, "too_close_to_tell": 1}, "mean_difference": -0.25, "mean_absolute_difference_as_percent_of_the_mean_size": 7.7, "mean_absolute_difference_in_changes_between_members_as_percent_of_their_mean_size": 12.8}, "RPBE against rev-vdW-DF2": {"on_each_member's_sign": {"agree": 5, "disagree": 0}, "on_each_pair's_order": {"agree": 9, "disagree": 0, "too_close_to_tell": 1}, "mean_difference": 1.24, "mean_absolute_difference_as_percent_of_the_mean_size": 38.2, "mean_absolute_difference_in_changes_between_members_as_percent_of_their_mean_size": 26.7}}}]}